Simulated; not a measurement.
{"material": "amorphous Si₂N₂O", "defect": "Se in place of N", "method": "These results are calculated by density functional theory, in the hybrid HSE06 unless a key names another functional. The film is modelled by 6 periodic cells, with no surface, which were chosen from 32 for a low energy, a wide gap and few dangling bonds. First the learned potential PET-MAD-S 1.6 quenched 1 from the melt at about 60 K/ps, with springs to keep hot anions from pairing; learned NEP potentials quenched 5 from the melt at about 4 K/ps and a chosen density, with springs against gas molecules, and the learned PET-MAD-S 1.6 annealed those. r²SCAN then aged each by keeping whichever of over 100 local disturbances lowered it, and r²SCAN+rVV10 relaxed it to zero stress. Plain r²SCAN then relaxed its atoms once more. Each site is a random N atom of a cell. The film only relaxes about the defect, and isn't melted or annealed with it, so an impurity that was there during growth may be bonded otherwise. Our plane-wave PAW DFT code relaxed each charge at fixed volume and spin, first in r²SCAN (500 eV) from distorted starts and from the neighbouring charges' structures, and then in HSE06 (450 eV) from the best of those, at the k-point (¼, ¼, ¼), with Γ too for the band edges. Spin–orbit coupling and zero-point motion are left out. Charged cells have Kumagai and Oba's correction, and vertical levels that of Gake et al., both in our own code, with the film's dielectric constants from perturbation theory in r²SCAN, at Γ in one to three of its cells.", "known_error": "In our tests, mostly on vacancies, H and main-group guests in oxides and nitrides, a site's thermodynamic level in HSE06 moved by 0.05 eV in VASP at the same structures (root mean square), by 0.2 in a cell four times as large, and by 0.2 with 60% more starts, which moved a mean of six sites by 0.1. Most hardly moved, and a few by 1 eV or more. Those starts moved HSE06's vertical levels by 0.4 eV, and formation energies in both HSE06 and r²SCAN by 0.2, apart from two sites in Si₃N₄. Where we compared them, HSE06's gaps of such cells lay from about 1.5 eV under measured ones (SiO₂ and AlN) to about 1 over (Nb₂O₅), so whether a level near an edge is in a real film's gap isn't settled.", "check_against_measurements": "We found no measured level of an identified defect in an amorphous nitride. In HSE06, eleven vertical levels in amorphous oxides were 0.9 eV from measured absorption, photoemission and detrapping energies (root mean square), which misses our bar of 0.6, though an absorption also has the attraction that these leave out. The error in a change was 1.2 eV, against 2.1 for predicting none. HSE06's thermodynamic levels in two silicate glasses failed against redox potentials in melts: under 80% of pairs were in order, and changes were worse than predicting none. A melt compensates each charge and these cells don't, and the errors follow the defect's charge, by about 1 eV for each unit.", "warnings": ["Some of these results are doubtful; see the notes after them."], "definitions": "A level is the Fermi level at which two relaxed charges are equal in energy, whatever barrier lies between them. A vertical level keeps the atoms of its first charge, and has no attraction between electron and hole. Each method's edges are its own highest filled and lowest empty levels of the same cell with nothing added. They can be tail states, and they and the film's own traps can lie on the miscoordinated atoms that a fast quench leaves. U is the level at which a charge gains an electron less that at which it loses one. It is given only at sites where every carrier is on or beside the defect, so its mean needn't be the difference of the mean levels. A carrier counts as spread if under about half of it lies in a sphere of 15 atoms' volume. So small a cell can't hold a shallow, hydrogen-like state. A state with no unpaired electron is spin-restricted. Each method has its own state of each charge, which is the lowest that it found, except that one with a spread carrier has to be 0.7 eV lower to count, and one with a carrier trapped elsewhere 0.5 eV. Charges that weren't tried can be lower, as the film itself can trap further carriers. A bond is any contact within 0.45 Å of the covalent radii's sum that no third atom bridges at over 80°. Formation energies have the Fermi level at the method's own valence edge, and exchange atoms with trigonal Se and N₂ molecules. They leave out what the glass itself gained, where undoing the defect shows a gain.", "charges_tried": ["+2", "+1", "0", "−1"], "sites": 6, "levels": [{"charges": "+2/+1", "above_valence_edge_in_hse06_ev": {"mean": 0.02, "standard_deviation": 0.63, "sites": 6}, "below_conduction_edge_in_hse06_ev": {"mean": 4.67, "standard_deviation": 0.72, "sites": 6}, "above_valence_edge_by_site_in_hse06_ev": [-0.42, -0.51, -0.33, 0.18, -0.01, 1.2], "above_valence_edge_where_all_carriers_are_on_or_beside_the_defect_in_hse06_ev": {"mean": 0.09, "standard_deviation": 0.96, "sites": 3}, "above_valence_edge_in_r2scan_ev": {"mean": -0.41, "standard_deviation": 0.5, "sites": 6}, "notes_on_hse06": ["At 4 of the 6 sites it lies below the valence edge, so charge +2 is at best metastable.", "At 3 of the 6 sites a carrier lies mainly on the film's atoms beyond the defect's first neighbours at charge +2, in a trap that the film has anyway or that the defect made."]}, {"charges": "+1/0", "above_valence_edge_in_hse06_ev": {"mean": 3.04, "standard_deviation": 0.63, "sites": 6}, "below_conduction_edge_in_hse06_ev": {"mean": 1.64, "standard_deviation": 0.43, "sites": 6}, "above_valence_edge_by_site_in_hse06_ev": [4.04, 2.35, 2.49, 3.27, 2.79, 3.33], "above_valence_edge_where_all_carriers_are_on_or_beside_the_defect_in_hse06_ev": {"mean": 2.72, "standard_deviation": 0.41, "sites": 4}, "above_valence_edge_in_r2scan_ev": {"mean": 2.31, "standard_deviation": 0.63, "sites": 6}, "notes_on_hse06": ["At 2 of the 6 sites a carrier lies mainly on the film's atoms beyond the defect's first neighbours at charge 0, in a trap that the film has anyway or that the defect made.", "At 1 of the 6 sites the spin changes on the atoms beside the Se, and hardly on the Se itself."]}, {"charges": "0/−1", "above_valence_edge_in_hse06_ev": {"mean": 2.39, "standard_deviation": 1.19, "sites": 6}, "below_conduction_edge_in_hse06_ev": {"mean": 2.3, "standard_deviation": 1.0, "sites": 6}, "above_valence_edge_by_site_in_hse06_ev": [3.52, 1.93, 0.68, 3.01, 1.55, 3.63], "above_valence_edge_where_all_carriers_are_on_or_beside_the_defect_in_hse06_ev": {"mean": 1.79, "standard_deviation": 0.97, "sites": 4}, "above_valence_edge_in_r2scan_ev": {"mean": 1.8, "standard_deviation": 1.15, "sites": 6}, "notes_on_hse06": ["At 2 of the 6 sites a carrier lies mainly on the film's atoms beyond the defect's first neighbours at charge 0 and −1, in a trap that the film has anyway or that the defect made.", "At 1 of the 6 sites the spin changes on the atoms beside the Se, and hardly on the Se itself."]}, {"charges": "+1/−1", "above_valence_edge_in_hse06_ev": {"mean": 2.71, "standard_deviation": 0.87, "sites": 6}, "below_conduction_edge_in_hse06_ev": {"mean": 1.97, "standard_deviation": 0.67, "sites": 6}, "above_valence_edge_by_site_in_hse06_ev": [3.78, 2.14, 1.58, 3.14, 2.17, 3.48], "above_valence_edge_where_all_carriers_are_on_or_beside_the_defect_in_hse06_ev": {"mean": 2.26, "standard_deviation": 0.65, "sites": 4}, "above_valence_edge_in_r2scan_ev": {"mean": 2.05, "standard_deviation": 0.86, "sites": 6}, "notes_on_hse06": ["At 2 of the 6 sites a carrier lies mainly on the film's atoms beyond the defect's first neighbours at charge −1, in a trap that the film has anyway or that the defect made."]}], "vertical_levels": [{"from_charge": "+2", "to_charge": "+1", "above_valence_edge_in_hse06_ev": {"mean": 1.15, "standard_deviation": 1.34, "sites": 3}, "below_conduction_edge_in_hse06_ev": {"mean": 3.65, "standard_deviation": 1.49, "sites": 3}, "above_valence_edge_by_site_in_hse06_ev": [0.5, 0.25, null, null, null, 2.69], "notes_on_hse06": ["At 3 of the 6 sites there is no value, as a carrier lay away from the defect, the orbital nearest the gap wasn't the defect's, the changed state wasn't found on it, or a calculation failed. The mean leaves such sites out."]}, {"from_charge": "+1", "to_charge": "+2", "above_valence_edge_in_hse06_ev": {"mean": -0.32, "sites": 1}, "below_conduction_edge_in_hse06_ev": {"mean": 4.94, "sites": 1}, "above_valence_edge_by_site_in_hse06_ev": [null, null, null, null, null, -0.32], "notes_on_hse06": ["At 5 of the 6 sites there is no value, as a carrier lay away from the defect, the orbital nearest the gap wasn't the defect's, the changed state wasn't found on it, or a calculation failed. The mean leaves such sites out.", "At 1 of the 6 sites it lies within the valence band."]}, {"from_charge": "+1", "to_charge": "0", "above_valence_edge_in_hse06_ev": {"mean": 3.83, "standard_deviation": 0.62, "sites": 2}, "below_conduction_edge_in_hse06_ev": {"mean": 0.65, "standard_deviation": 0.28, "sites": 2}, "above_valence_edge_by_site_in_hse06_ev": [null, null, 3.39, null, 4.26, null], "notes_on_hse06": ["At 4 of the 6 sites there is no value, as a carrier lay away from the defect, the orbital nearest the gap wasn't the defect's, the changed state wasn't found on it, or a calculation failed. The mean leaves such sites out."]}, {"from_charge": "0", "to_charge": "+1", "above_valence_edge_in_hse06_ev": {"mean": 0.43, "standard_deviation": 0.59, "sites": 3}, "below_conduction_edge_in_hse06_ev": {"mean": 4.28, "standard_deviation": 0.53, "sites": 3}, "above_valence_edge_by_site_in_hse06_ev": [null, 0.11, null, 1.1, 0.07, null], "notes_on_hse06": ["At 3 of the 6 sites there is no value, as a carrier lay away from the defect, the orbital nearest the gap wasn't the defect's, the changed state wasn't found on it, or a calculation failed. The mean leaves such sites out."]}, {"from_charge": "0", "to_charge": "−1", "above_valence_edge_in_hse06_ev": {"mean": 3.25, "standard_deviation": 1.21, "sites": 4}, "below_conduction_edge_in_hse06_ev": {"mean": 1.33, "standard_deviation": 1.01, "sites": 4}, "above_valence_edge_by_site_in_hse06_ev": [null, 3.13, 1.91, 4.85, 3.13, null], "notes_on_hse06": ["At 2 of the 6 sites there is no value, as a carrier lay away from the defect, the orbital nearest the gap wasn't the defect's, the changed state wasn't found on it, or a calculation failed. The mean leaves such sites out.", "At 1 of the 6 sites it lies within the conduction band."]}, {"from_charge": "−1", "to_charge": "0", "above_valence_edge_in_hse06_ev": {"mean": 1.06, "sites": 1}, "below_conduction_edge_in_hse06_ev": {"mean": 3.56, "sites": 1}, "above_valence_edge_by_site_in_hse06_ev": [null, 1.06, null, null, null, null], "notes_on_hse06": ["At 5 of the 6 sites there is no value, as a carrier lay away from the defect, the orbital nearest the gap wasn't the defect's, the changed state wasn't found on it, or a calculation failed. The mean leaves such sites out."]}], "u_by_charge_in_hse06_ev": {"+1": {"mean": 2.86, "sites": 1}, "0": {"mean": -0.93, "standard_deviation": 0.73, "sites": 4}}, "states_in_hse06": [{"charge": "+2", "sites_by_where_its_carriers_lie": {"on or beside the defect": 3, "some trapped elsewhere in the film": 3}, "sites_where_it_is_the_lowest_of_the_charges_tried_somewhere_in_the_gap": 2, "sites_by_unpaired_electrons": {"1": 6}, "sites_by_element_with_most_spin": {"N": 4, "Se": 2}, "the_guests_spin_and_bonds_are_of": "the 3 of these sites with no carrier elsewhere", "spin_on_the_added_Se_where_the_state_has_unpaired_electrons": {"mean": 0.56, "standard_deviation": 0.17, "sites": 3}, "bonds_of_the_added_Se": {"Si": {"mean_number": 2.3, "mean_length_angstrom": 2.35}}, "formation_energy_in_r2scan_ev": {"mean": 3.01, "standard_deviation": 1.68, "sites": 6}}, {"charge": "+1", "sites_where_it_is_the_lowest_of_the_charges_tried_somewhere_in_the_gap": 6, "sites_by_unpaired_electrons": {"0": 6}, "bonds_of_the_added_Se": {"Si": {"mean_number": 2.8, "mean_length_angstrom": 2.26}}, "formation_energy_in_r2scan_ev": {"mean": 2.6, "standard_deviation": 1.38, "sites": 6}}, {"charge": "0", "sites_by_where_its_carriers_lie": {"on or beside the defect": 4, "some trapped elsewhere in the film": 2}, "sites_where_it_is_the_lowest_of_the_charges_tried_somewhere_in_the_gap": 1, "sites_by_unpaired_electrons": {"1": 6}, "sites_by_element_with_most_spin": {"Si": 3, "Se": 3}, "the_guests_spin_and_bonds_are_of": "the 4 of these sites with no carrier elsewhere", "spin_on_the_added_Se_where_the_state_has_unpaired_electrons": {"mean": 0.31, "standard_deviation": 0.22, "sites": 4}, "bonds_of_the_added_Se": {"Si": {"mean_number": 2.5, "mean_length_angstrom": 2.36}}, "formation_energy_in_r2scan_ev": {"mean": 4.9, "standard_deviation": 1.7, "sites": 6}}, {"charge": "−1", "sites_by_where_its_carriers_lie": {"on or beside the defect": 4, "some trapped elsewhere in the film": 2}, "sites_where_it_is_the_lowest_of_the_charges_tried_somewhere_in_the_gap": 6, "sites_by_unpaired_electrons": {"0": 6}, "the_guests_spin_and_bonds_are_of": "the 4 of these sites with no carrier elsewhere", "bonds_of_the_added_Se": {"Si": {"mean_number": 2.2, "mean_length_angstrom": 2.33}}, "formation_energy_in_r2scan_ev": {"mean": 6.7, "standard_deviation": 2.27, "sites": 6}}], "film": {"cells": 6, "atoms_in_a_cell": {"N": 44, "O": 22, "Si": 44}, "atoms_of_all_its_cells_by_number_of_bonds_in_r2scan": {"N": {"2": 3, "3": 257, "4": 4}, "O": {"2": 128, "3": 4}, "Si": {"4": 259, "5": 5}}, "density_in_r2scan_rvv10_g_per_cm3": 2.84, "static_dielectric_constant_in_r2scan": 6.31, "electronic_dielectric_constant_in_r2scan": 3.33, "gap_in_hse06_ev": 4.68, "gap_in_r2scan_ev": 3.73, "cells_found_to_trap_one_hole_stably_with_nothing_added_in_hse06": "6 of 6", "level_of_that_hole_above_valence_edge_in_hse06_ev": {"mean": 0.44, "standard_deviation": 0.3, "sites": 6}, "cells_found_to_trap_one_electron_stably_with_nothing_added_in_hse06": "6 of 6", "level_of_that_electron_above_valence_edge_in_hse06_ev": {"mean": 3.75, "standard_deviation": 0.5, "sites": 6}}, "notes_on_the_results": {"warnings": ["In Si₃N₄, in both HSE06 and r²SCAN, a longer search lowered a few sites of defects in place of N by 2 eV or more, as the network rebonded about them, so these formation energies are the least settled."]}, "run_times": ["a batch of r²SCAN relaxations in our DFT code, 109 runs (110 atoms): 11 to 789 s each on 16 vCPUs (AMD EPYC, Intel Xeon).", "a batch of r²SCAN single points in our DFT code, 6 runs (110 atoms): 8 to 13 s each on 16 vCPUs (AMD EPYC).", "a batch of HSE06 relaxations in our DFT code, 37 runs (2 to 110 atoms): 13 to 942 s each on 16 vCPUs (AMD EPYC).", "a batch of HSE06 single points in our DFT code, 12 runs (110 atoms): 23 to 553 s each on 16 vCPUs (AMD EPYC)."]}